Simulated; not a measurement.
{"material": "amorphous Ta₅₈Y₃₇Hf₅ oxide", "family": "amorphous high-κ oxides", "design": {"base": "Ta", "second": "Hf", "second_percent": 5, "third": "Y", "third_percent": 37, "fourth": null, "fourth_percent": 0, "nitrogen": 0}, "nominal_atomic_percent": {"Hf": 1.61, "O": 67.79, "Ta": 18.68, "Y": 11.92}, "method": "One cell of this glass, which learned potentials quenched from the melt and DFT then relaxed. One cell's values scatter about the glass's. Springs kept the hot anions from pairing. So fast a quench leaves more disorder than a real glass has, and the composition may really crystallise or unmix. VASP then calculated the cells in r²SCAN+rVV10 at one k-point, without spin. A learned potential proposes how the ions follow a strain or a field, and directions in which it slides are pinned. That can leave one cell's modulus a fifth too high. The moduli are Voigt's averages, an upper bound. Neighbours are counted within 1.32 times the cation's usual distance to its three nearest anions, and their means are over the cations. The mean bond length averages each kind of bond's median. The formation energy is from the elements' crystals and molecules, with no correction. The electrons' responses are plain r²SCAN's. The spectrum is of independent electrons on a finer mesh, with the empty bands raised by HSE06's shift. Tauc's line is fitted where α is 30,000 to 200,000 per cm, and no gap is given where it ends well below the cells' lowest transitions. The index is at 633 nm, from ε∞ in a finite field, with that spectrum's dispersion.", "check_against_measurements": {"summary": "Against measurements on dense films and bulk glasses of oxides and oxynitrides, this method's mean error, and its root-mean-square error in a change, were: density 1% low and 5% (45 cases); Young's modulus 18% low and 21% (29 cases); index 1% high and 3% (34 cases); dielectric constant κ 3% low and 37% (76 cases); Tauc gap 13% low and 23% (31 cases, and 1 with no value). Over amorphous materials of all sorts, they were 1% high and 2% for 50 bond lengths, and 1% high and 13% for 53 coordination numbers. No formation energy or thermal conductivity was compared.", "properties": {"density": {"bar": "met", "least_change_taken_as_resolved": "12%"}, "Young's modulus": {"bar": "missed, with an error in a change of 21% (23% among films), against a bar of 11% and 64% for predicting no change", "least_change_taken_as_resolved": "26%"}, "refractive index": {"bar": "missed, with an error in a change of 4.1% among films, against a bar of 3.5% and 19% for predicting no change", "least_change_taken_as_resolved": "7%"}, "dielectric constant κ": {"bar": "missed, with an error in a change of 37% (45% among films), against a bar of 15% and 90% for predicting no change", "least_change_taken_as_resolved": "57%"}, "Tauc gap": {"bar": "missed, with an error in a change of 23%, against a bar of 9% and 39% for predicting no change", "least_change_taken_as_resolved": "26%"}, "mean bond length": {"bar": "missed, with an error in a change of 2.7% among films, against a bar of 2% and 22% for predicting no change", "least_change_taken_as_resolved": "4%"}, "mean coordination number": {"bar": "missed, with an error in a change of 13% (15% among films), against a bar of 10% and 69% for predicting no change", "least_change_taken_as_resolved": "17%"}}}, "atoms_in_the_cell": {"Hf": 1, "O": 70, "Ta": 20, "Y": 12}, "density_g_per_cm3": 7.279, "youngs_modulus_gpa": 101.871, "mean_coordination": 6.303, "mean_bond_length_angstrom": 2.131, "formation_energy_ev_per_atom": -3.365, "bulk_modulus_gpa": 94.756, "shear_modulus_gpa": 38.564, "failures": [], "structure_from_the_learned_potential": {"cubic_cell_side_angstrom": 11.119, "positions_angstrom": {"Hf": [[6.686, 3.856, 2.579]], "O": [[4.5, 6.914, 10.883], [10.983, 1.441, 2.226], [8.692, 0.063, 1.825], [9.586, 4.382, 9.654], [7.192, 8.524, 0.83], [1.236, 3.709, 3.015], [10.819, 4.224, 1.01], [5.504, 5.259, 3.79], [8.623, 3.834, 7.1], [1.358, 10.543, 8.462], [6.731, 9.99, 6.591], [10.184, 5.2, 3.586], [5.982, 1.548, 6.89], [6.267, 8.804, 8.997], [5.192, 11.045, 10.437], [10.33, 6.149, 6.641], [5.274, 10.42, 2.048], [0.5, 4.315, 5.752], [0.627, 7.437, 4.988], [3.81, 0.118, 7.559], [9.842, 2.859, 4.553], [10.025, 9.801, 6.832], [5.599, 4.303, 0.913], [4.47, 4.807, 9.126], [0.614, 1.378, 6.189], [7.592, 3.904, 4.651], [6.272, 1.801, 1.472], [10.914, 2.783, 8.219], [2.801, 10.521, 0.762], [7.261, 5.774, 10.116], [7.892, 8.456, 3.814], [9.957, 1.744, 10.405], [3.17, 5.648, 2.811], [2.311, 2.453, 8.579], [3.279, 1.582, 2.523], [1.662, 4.964, 7.903], [9.406, 0.327, 4.57], [9.781, 9.82, 9.899], [9.652, 7.167, 9.899], [8.607, 3.423, 2.028], [6.541, 0.52, 4.462], [4.658, 2.245, 9.959], [1.54, 7.955, 2.26], [4.174, 7.48, 7.919], [6.511, 6.138, 7.413], [10.461, 9.11, 3.692], [10.367, 7.051, 1.253], [1.945, 5.058, 10.895], [8.263, 6.124, 5.358], [8.734, 1.123, 7.684], [5.278, 4.101, 6.242], [2.86, 5.867, 5.359], [7.318, 2.709, 9.68], [2.93, 2.907, 6.022], [1.721, 9.762, 5.921], [3.195, 8.419, 4.259], [3.403, 9.321, 9.458], [1.257, 7.796, 10.511], [5.545, 7.122, 5.33], [1.63, 1.659, 0.095], [5.119, 7.705, 2.498], [1.164, 10.722, 3.251], [7.716, 0.179, 10.336], [5.284, 2.753, 3.543], [4.071, 0.226, 4.604], [4.519, 9.219, 6.389], [7.523, 5.882, 2.1], [8.109, 8.051, 7.307], [1.7, 7.637, 7.579], [10.836, 10.096, 0.968]], "Ta": [[1.268, 6.166, 6.373], [10.138, 10.867, 3.039], [1.373, 8.813, 3.814], [5.208, 11.115, 6.131], [1.316, 2.997, 7.008], [5.193, 0.771, 3.115], [1.899, 0.669, 1.683], [4.126, 6.83, 3.937], [6.41, 5.33, 5.574], [7.014, 7.676, 2.419], [10.501, 3.3, 2.719], [0.491, 10.754, 6.859], [9.433, 0.125, 0.038], [5.998, 8.075, 7.316], [6.182, 1.489, 10.738], [10.717, 8.28, 10.991], [5.503, 5.392, 10.536], [3.056, 9.148, 7.657], [9.592, 4.688, 5.267], [8.996, 2.751, 8.702]], "Y": [[9.031, 5.455, 0.445], [5.017, 9.105, 0.186], [2.708, 6.438, 9.4], [9.371, 8.098, 5.426], [3.072, 0.502, 9.765], [3.302, 3.646, 3.966], [8.178, 10.062, 8.319], [8.634, 6.094, 8.264], [8.004, 1.755, 5.604], [0.714, 3.42, 10.214], [4.44, 2.942, 7.827], [1.259, 5.783, 1.677]]}}, "structure_relaxed_by_dft": {"cubic_cell_side_angstrom": 11.093, "positions_angstrom": {"Hf": [[6.675, 3.857, 2.575]], "O": [[4.496, 6.896, 10.853], [10.919, 1.431, 2.214], [8.651, 0.022, 1.843], [9.564, 4.388, 9.612], [7.203, 8.51, 0.805], [1.24, 3.685, 2.981], [10.804, 4.239, 0.988], [5.502, 5.256, 3.785], [8.61, 3.808, 7.067], [1.339, 10.53, 8.44], [6.731, 9.939, 6.561], [10.155, 5.186, 3.567], [5.98, 1.518, 6.913], [6.238, 8.792, 8.987], [5.169, 11.026, 10.375], [10.309, 6.139, 6.639], [5.276, 10.401, 2.021], [0.492, 4.307, 5.732], [0.636, 7.405, 4.967], [3.795, 0.1, 7.543], [9.822, 2.844, 4.521], [9.993, 9.753, 6.841], [5.563, 4.284, 0.923], [4.465, 4.8, 9.079], [0.626, 1.388, 6.146], [7.587, 3.898, 4.622], [6.275, 1.793, 1.484], [10.89, 2.76, 8.194], [2.79, 10.478, 0.757], [7.248, 5.763, 10.1], [7.86, 8.473, 3.816], [9.904, 1.771, 10.383], [3.177, 5.625, 2.79], [2.313, 2.439, 8.561], [3.281, 1.554, 2.491], [1.664, 4.941, 7.884], [9.404, 0.313, 4.616], [9.771, 9.821, 9.89], [9.623, 7.174, 9.888], [8.591, 3.428, 1.99], [6.528, 0.522, 4.462], [4.613, 2.263, 9.976], [1.545, 7.942, 2.249], [4.159, 7.465, 7.883], [6.5, 6.118, 7.401], [10.44, 9.074, 3.683], [10.314, 7.062, 1.287], [1.984, 5.036, 10.87], [8.249, 6.111, 5.361], [8.739, 1.101, 7.668], [5.301, 4.051, 6.226], [2.863, 5.862, 5.347], [7.272, 2.706, 9.634], [2.941, 2.902, 6.004], [1.706, 9.742, 5.91], [3.21, 8.429, 4.24], [3.377, 9.288, 9.445], [1.255, 7.748, 10.514], [5.525, 7.1, 5.329], [1.599, 1.648, 0.093], [5.111, 7.692, 2.49], [1.149, 10.707, 3.262], [7.691, 0.183, 10.327], [5.273, 2.752, 3.537], [4.055, 0.246, 4.6], [4.504, 9.198, 6.365], [7.497, 5.874, 2.099], [8.085, 8.028, 7.302], [1.682, 7.621, 7.564], [10.836, 10.098, 0.98]], "Ta": [[1.255, 6.153, 6.364], [10.101, 10.835, 3.054], [1.38, 8.796, 3.816], [5.196, 11.079, 6.113], [1.326, 2.988, 6.987], [5.186, 0.777, 3.097], [1.874, 0.648, 1.672], [4.112, 6.809, 3.937], [6.406, 5.311, 5.571], [7.003, 7.679, 2.408], [10.468, 3.299, 2.697], [0.462, 10.746, 6.839], [9.406, 0.14, 0.057], [5.986, 8.059, 7.293], [6.151, 1.494, 10.717], [10.697, 8.275, 10.992], [5.49, 5.366, 10.51], [3.036, 9.135, 7.635], [9.579, 4.671, 5.261], [8.986, 2.74, 8.692]], "Y": [[9.011, 5.458, 0.449], [5.017, 9.083, 0.153], [2.717, 6.431, 9.378], [9.336, 8.092, 5.413], [3.044, 0.497, 9.749], [3.281, 3.627, 3.934], [8.157, 10.032, 8.318], [8.622, 6.084, 8.253], [7.986, 1.753, 5.612], [0.731, 3.425, 10.185], [4.441, 2.927, 7.821], [1.276, 5.777, 1.661]]}}, "run_times": ["melt and quench on the learned potential PET-MAD-S 1.6 (with VASP's single points, to correct its pressure), 6 runs (99 to 103 atoms): 7,274 to 8,257 s each on 4 vCPUs (AMD EPYC).", "r²SCAN+rVV10 relaxation in VASP, 6 runs (99 to 103 atoms): 437 to 2,899 s each on 16 vCPUs (AMD EPYC).", "r²SCAN response to a field in VASP, 4 runs (99 to 103 atoms): 1,578 to 3,841 s each on 16 vCPUs (AMD EPYC).", "r²SCAN+rVV10 force constants in VASP, 4 runs (99 to 103 atoms): 483 to 991 s each on 16 vCPUs (AMD EPYC, Intel Xeon).", "r²SCAN+rVV10 elastic constants in VASP, 6 runs (99 to 103 atoms): 786 to 1,640 s each on 16 vCPUs (AMD EPYC, Intel Xeon).", "HSE06 levels in VASP, 4 runs (99 to 103 atoms): 339 to 499 s each on 16 vCPUs (AMD EPYC).", "r²SCAN optical spectrum in VASP, 4 runs (99 to 103 atoms): 886 to 1,890 s each on 16 vCPUs (AMD EPYC, Intel Xeon)."]}